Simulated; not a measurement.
{"formula": "CsPbVSe4", "space_group": "P2_1/m", "property": "orbital make-up of the electronic states", "method": {"name": "r²SCAN+rVV10, with Löwdin's projections of the states", "program": "our DFT code", "known_error": "In our tests on 61 crystals, our DFT code and VASP agreed within 0.05 eV on a centre and 1 point on a share nine times in ten, but another choice of orbitals often changes a share by 10 to 60% of itself, and typically moves a centre by 0.1 eV, or by 0.3 for an early metal's d and 0.7 for a metal's p."}, "notes": ["Our DFT code projects the states on free atoms' orbitals, made orthogonal by Löwdin's method, and our own script averages over energy, so counts and shares are approximate.", "A shell's centre is the mean energy of the middle 80% of its filled states, over all its element's atoms, and its marks are the means around their 10% and 90% points. Its count includes its share of the bonds, so a formally empty shell has one too.", "Energies are from the valence-band top, and states are counted down to −17 eV. A shell may have gaps between its marks, so its centre is a mean and needn't be a level. Weight in a distant band can pull a mark far out, and the centre too.", "The shares of the highest filled and the lowest empty state are means over any states that are degenerate with them. Those within 0.3 eV can differ, since a flatter band nearby can outweigh that state.", "The rest of the states lies in shells that aren't named, such as most elements' outer s, or in no orbital, as between the atoms. Most metals' empty p shells aren't projected on, so their neighbours' counts and shares take in part of that weight.", "The empty d shell of Cs isn't projected on, so the other atoms' shares take in part of that weight.", "These states are calculated without spin–orbit coupling, which would split Cs 5p, Pb 6p and Se 4p."], "caution": "The crystal's structure or ground state is in some doubt; see the notes after the results.", "structure": {"cell": {"a": 6.889, "b": 7.161, "c": 9.549, "beta": 108.4}, "sites": [["Cs", "2e", 0.2249, 0.25, 0.4291], ["Pb", "2e", 0.2528, 0.25, 0.9448], ["V", "2e", 0.6925, 0.25, 0.8195], ["Se", "2e", 0.8868, 0.25, 0.6661], ["Se", "2e", 0.893, 0.25, 0.0576], ["Se", "4f", 0.4818, -0.0028, 0.783]], "relaxed_in": "r²SCAN+rVV10", "starting_structure": "a calculated one from the Alexandria database"}, "values": {"filled_shells": {"Cs 5p": {"electrons_per_atom": 6.0, "centre_eV": -7.74, "lower_mark_eV": -7.8, "upper_mark_eV": -7.6}, "Pb 6s": {"electrons_per_atom": 1.9, "centre_eV": -6.86, "lower_mark_eV": -8.6, "upper_mark_eV": -1.4}, "Pb 6p": {"electrons_per_atom": 1.5, "centre_eV": null, "lower_mark_eV": null, "upper_mark_eV": -1.1}, "V 3d": {"electrons_per_atom": 3.8, "centre_eV": -1.99, "lower_mark_eV": -4.7, "upper_mark_eV": -1.0}, "Se 4p": {"electrons_per_atom": 4.6, "centre_eV": -1.72, "lower_mark_eV": -3.2, "upper_mark_eV": -0.4}}, "shares_within_0.3_eV_of_the_valence_band_top_percent": {"Se 4p": 88, "V 3d": 5, "Pb 6s": 3, "Pb 6p": 1, "the rest": 2}, "shares_within_0.3_eV_of_the_conduction_band_bottom_percent": {"V 3d": 69, "Se 4p": 19, "Pb 6p": 9, "the rest": 3}, "shares_of_the_highest_filled_state_percent": {"Se 4p": 97, "V 3d": 1, "the rest": 1}, "shares_of_the_lowest_empty_state_percent": {"V 3d": 70, "Pb 6p": 15, "Se 4p": 12, "the rest": 3}}, "ground_state": {"method": "r²SCAN+rVV10", "program": "our DFT code", "energy_above_hull_meV_per_atom": 9, "magnetic_order": "none"}, "notes_on_the_results": {"notes": ["Part of Pb 6p lies far down, among the s bands, which pull its lower mark down to −12.0 eV, and can pull its centre too, which comes out at −3.48 eV, so neither is given as a value.", "The highest energy at which Cs 5p holds most of the states is −7.61 eV, with no empty range between that and the next filled states.", "The remaining notes are on the crystal's structure and ground state.", "Spin–orbit coupling narrows the gap in r²SCAN+rVV10 little, if at all. In our tests on such compounds of Pb, Bi or Po, that gap was typically 20 to 30% narrower than HSE06's, which may itself be too wide."]}, "run_times": {"this_property": ["Our DFT code, r²SCAN+rVV10 single point with density of states (14 atoms, 48 k-points, 432-point k-mesh for the density of states): 1.8 min on 16 vCPUs (Intel Xeon)."]}}